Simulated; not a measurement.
{"formula": "CaNb2O6", "space_group": "C2/m", "property": "shifts of the vibrations at Γ with pressure", "method": {"name": "harmonic modes at Γ, from force constants by perturbation theory in r²SCAN, in cells with 2% less and more volume, with the shape and atoms relaxed", "program": "The DFT code, with our own scripts for the modes and their slopes", "known_error": "In our tests on 14 insulators without moments, half of 62 measured slopes, all under 10 cm⁻¹ per GPa, were met within 0.4, and nine in ten within 1.1."}, "notes": ["A Grüneisen parameter is −d ln ν/d ln V, and a slope is that times the frequency over the bulk modulus, both at zero pressure and 0 K.", "In our tests, two codes' Grüneisen parameters differed by up to 0.15 for lines above 170 cm⁻¹, and mostly by up to 0.4 for those from 90 to 150, and none under 90 was compared. For a line near 90 cm⁻¹ that pressure softens fast, they were −5.9 and −4.4.", "Polar modes are taken at their transverse frequencies.", "The cell's angles change too, so the axes' changes needn't add up to the volume's.", "The remaining notes are on the crystal's structure and ground state.", "In a wide-gap oxide of Ti, V, Nb, Ta, Mo or W, the gap in r²SCAN is typically 0 to 15% below the measured edge of absorption, by our tests."], "structure": {"cell": {"a": 9.99, "b": 3.816, "c": 7.229, "beta": 115.86}, "sites": [["Ca", "2a", 0, 0, 0], ["Nb", "4i", 0.1799, 0, 0.6305], ["O", "4i", 0.0182, 0, 0.6888], ["O", "4i", 0.2994, 0, 0.432], ["O", "4i", 0.3377, 0, 0.8804]], "relaxed_in": "r²SCAN", "starting_structure": "a calculated one from the Alexandria database"}, "values": {"highest_mode_slope_cm-1_per_GPa": 3.0, "highest_mode_gruneisen_parameter": 0.34, "least_gruneisen_parameter_of_modes_from_50_cm-1": -1.24, "modes": [{"frequency_cm-1": 144, "symmetry": "Bg", "allowed_in": "Raman", "gruneisen_parameter": 0.7, "slope_cm-1_per_GPa": 1.1, "kinetic_energy_and_motion": "Nb 92%"}, {"frequency_cm-1": 146, "symmetry": "Au", "allowed_in": "infrared", "gruneisen_parameter": 0.6, "slope_cm-1_per_GPa": 0.8, "kinetic_energy_and_motion": "Ca 69%, Nb 21%"}, {"frequency_cm-1": 160, "symmetry": "Bu", "allowed_in": "infrared", "gruneisen_parameter": 0.0, "slope_cm-1_per_GPa": 0.0, "kinetic_energy_and_motion": "Ca 68%, O 26%"}, {"frequency_cm-1": 160, "symmetry": "Ag", "allowed_in": "Raman", "gruneisen_parameter": 0.8, "slope_cm-1_per_GPa": 1.2, "kinetic_energy_and_motion": "Nb 64%, O 36%"}, {"frequency_cm-1": 205, "symmetry": "Bg", "allowed_in": "Raman", "gruneisen_parameter": -1.24, "slope_cm-1_per_GPa": -2.6, "kinetic_energy_and_motion": "O 96%"}, {"frequency_cm-1": 206, "symmetry": "Bu", "allowed_in": "infrared", "gruneisen_parameter": 0.9, "slope_cm-1_per_GPa": 1.9, "kinetic_energy_and_motion": "O 69%, Ca 29%"}, {"frequency_cm-1": 215, "symmetry": "Ag", "allowed_in": "Raman", "gruneisen_parameter": 1.42, "slope_cm-1_per_GPa": 3.1, "kinetic_energy_and_motion": "Nb 52%, O 48%"}, {"frequency_cm-1": 243, "symmetry": "Bu", "allowed_in": "infrared", "gruneisen_parameter": 2.65, "slope_cm-1_per_GPa": 6.5, "kinetic_energy_and_motion": "Ca 57%, O 34%"}, {"frequency_cm-1": 256, "symmetry": "Au", "allowed_in": "infrared", "gruneisen_parameter": -0.41, "slope_cm-1_per_GPa": -1.1, "kinetic_energy_and_motion": "O 81%"}, {"frequency_cm-1": 263, "symmetry": "Ag", "allowed_in": "Raman", "gruneisen_parameter": 0.41, "slope_cm-1_per_GPa": 1.1, "kinetic_energy_and_motion": "O 80%, Nb 20%"}, {"frequency_cm-1": 286, "symmetry": "Bu", "allowed_in": "infrared", "gruneisen_parameter": 1.74, "slope_cm-1_per_GPa": 5.0, "kinetic_energy_and_motion": "O 69%, Nb 19%"}, {"frequency_cm-1": 301, "symmetry": "Au", "allowed_in": "infrared", "gruneisen_parameter": 1.55, "slope_cm-1_per_GPa": 4.7, "kinetic_energy_and_motion": "O 85%"}, {"frequency_cm-1": 303, "symmetry": "Bg", "allowed_in": "Raman", "gruneisen_parameter": 1.2, "slope_cm-1_per_GPa": 3.7, "kinetic_energy_and_motion": "O 98%"}, {"frequency_cm-1": 313, "symmetry": "Ag", "allowed_in": "Raman", "gruneisen_parameter": 0.5, "slope_cm-1_per_GPa": 1.6, "kinetic_energy_and_motion": "O 69%, Nb 31%"}, {"frequency_cm-1": 379, "symmetry": "Bu", "allowed_in": "infrared", "gruneisen_parameter": 1.15, "slope_cm-1_per_GPa": 4.4, "kinetic_energy_and_motion": "O 92%"}, {"frequency_cm-1": 458, "symmetry": "Ag", "allowed_in": "Raman", "gruneisen_parameter": 1.37, "slope_cm-1_per_GPa": 6.4, "kinetic_energy_and_motion": "O 98%"}, {"frequency_cm-1": 487, "symmetry": "Ag", "allowed_in": "Raman", "gruneisen_parameter": 0.65, "slope_cm-1_per_GPa": 3.2, "kinetic_energy_and_motion": "O 95%"}, {"frequency_cm-1": 489, "symmetry": "Bu", "allowed_in": "infrared", "gruneisen_parameter": 0.51, "slope_cm-1_per_GPa": 2.5, "kinetic_energy_and_motion": "O 72%, Nb 26%"}, {"frequency_cm-1": 516, "symmetry": "Au", "allowed_in": "infrared", "gruneisen_parameter": 1.54, "slope_cm-1_per_GPa": 8.0, "kinetic_energy_and_motion": "O 93%; stretches Nb–O"}, {"frequency_cm-1": 663, "symmetry": "Bg", "allowed_in": "Raman", "gruneisen_parameter": 1.06, "slope_cm-1_per_GPa": 7.1, "kinetic_energy_and_motion": "O 98%; stretches Nb–O"}, {"frequency_cm-1": 697, "symmetry": "Bu", "allowed_in": "infrared", "gruneisen_parameter": 0.57, "slope_cm-1_per_GPa": 4.0, "kinetic_energy_and_motion": "O 86%; stretches Nb–O"}, {"frequency_cm-1": 743, "symmetry": "Ag", "allowed_in": "Raman", "gruneisen_parameter": 0.6, "slope_cm-1_per_GPa": 4.5, "kinetic_energy_and_motion": "O 85%, Nb 15%; stretches Nb–O"}, {"frequency_cm-1": 809, "symmetry": "Bu", "allowed_in": "infrared", "gruneisen_parameter": 0.38, "slope_cm-1_per_GPa": 3.1, "kinetic_energy_and_motion": "O 93%; stretches Nb–O"}, {"frequency_cm-1": 862, "symmetry": "Ag", "allowed_in": "Raman", "gruneisen_parameter": 0.34, "slope_cm-1_per_GPa": 3.0, "kinetic_energy_and_motion": "O 90%; stretches Nb–O"}], "bulk_modulus_GPa": 99, "percent_change_of_axes_for_1_percent_of_volume": {"a": 0.29, "b": 0.18, "c": 0.51}}, "ground_state": {"method": "r²SCAN", "program": "dft", "energy_above_hull_meV_per_atom": 16, "magnetic_order": "none"}, "notes_on_the_results": {"notes": ["A separate calculation of its harmonic spectrum, by frozen waves, found no imaginary mode at its own wavevectors.", "The remaining notes are on the crystal's structure and ground state.", "The crystal lies 16 meV per atom above another structure of this formula, a measured one (COD 9000191) in space group Pbcn."]}, "run_times": {"this_property": ["r²SCAN relaxation in a fixed cell, 7 runs (9 atoms, 375 k-points): from 10 s (1 step) to 14 s (5 steps) on 16 vCPUs (AMD EPYC), summing to 81 s.", "r²SCAN DFPT Γ-point phonons with their ground state, 3 runs (9 atoms, 72 k-points): 11 to 17 s each on 16 vCPUs (Intel Xeon), summing to 40 s.", "Together these used 32 vCPU-minutes."]}}